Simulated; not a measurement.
{"formula": "GaMoO4", "space_group": "I4_1md", "property": "surface energy and band edges", "of": {"face": "(1 1 0)", "terminations": ["2 O, with GaMo at 0.91 Å beneath it as cut", "2 O, with GaMo at 0.91 Å beneath it as cut"]}, "method": {"name": "r²SCAN+U (U = 2.7 eV on Mo) on a slab, with HSE06 for the band edges that are marked so", "program": "dft", "known_error": "Magnets with a gap are untested, and on ten faces of other crystals ionisation energies were on average 0.8 eV too low in r²SCAN and 0.4 eV off in HSE06, and up to 1.7 and 1.1 too low. No slab in those tests had a U."}, "notes": ["Those differ slightly, which adds to the error of any difference between the runs, and can by itself fail a check.", "The slab was started in the crystal's magnetic order, and no other was tried at the face.", "The band edges are the crystal's own, and leave out the face's states in the gap, which either side may hold.", "The moments are sizes, for each element's outermost atoms, however deep those lie. Each is within a sphere whose radius is about 0.4 of its atom's shortest bond, so a change in that bond at the face changes the value by that alone.", "The cut breaks 7.1 Ga–O (1.96 Å) and 7.1 Mo–O (1.89 Å) bonds per nm², for the two new faces together.", "The slab's two sides end in the same planes, but their atoms may lie differently, so its energy and stress are their means, and any pair of numbers has one for each.", "The slab is bare and stoichiometric. A learned potential (PET-OMat) chose its cut and starting positions, from which r²SCAN+U relaxed it, with its middle held. A reconstruction may have been missed.", "The remaining notes are on the crystal's structure and ground state.", "The gap in r²SCAN+U may be too narrow, but a U on Mo or W can also open a gap in a crystal that is really a metal.", "r²SCAN+U can choose the wrong magnetic order, or give one to a crystal that really has none.", "A U can give moments to a compound with one d electron that really has none, as it does the metal SrVO₃, and VO₂, whose ions really pair."], "caution": "Some of these results are doubtful; see the notes after them.", "values": {"mean_surface_energy_J_per_m2": 1.21, "ionisation_energy_eV": [7.05, 7.58], "electron_affinity_eV": [4.83, 5.36], "ionisation_energy_hse06_eV": [7.03, 7.57], "electron_affinity_hse06_eV": [4.7, 5.24], "filled_surface_states_above_valence_top_eV": 1.0, "mean_tensile_surface_stress_averaged_over_directions_N_per_m": 1.8, "outer_atoms_move_out_from_slab_middle_A": [{"O": {"least": 0.03, "greatest": 0.15}}, {"O": 0.07}], "moment_within_spheres_of_topmost_atoms_μB": [{"Mo": 0.44}, {"Mo": 0.46}], "their_moment_within_spheres_in_the_crystal_μB": [{"Mo": 0.54}, {"Mo": 0.54}]}, "structure": {"cell": {"a": 6.411, "c": 6.196}, "sites": [["Ga", "4a", 0, 0, 0], ["Mo", "4a", 0, 0, 0.4819], ["O", "8b", 0, 0.1938, 0.2479], ["O", "8b", 0, 0.206, 0.7631]], "relaxed_in": "r²SCAN+U (U = 2.7 eV on Mo)", "starting_structure": "a calculated one from the Alexandria database", "slab": {"atoms": 60, "thickness_A": 22.7, "surface_cell": {"a": 5.49, "b": 5.49, "gamma": 111.3}}}, "ground_state": {"method": "r²SCAN+U", "program": "dft", "energy_above_hull_meV_per_atom": 20, "magnetic_order": "antiferromagnetic"}, "notes_on_the_results": {"notes": ["In HSE06 the crystal and the slab may have their open shells in different states, so its band edges are less sure.", "In the slab's middle, the orbitals that have a U started from the crystal's own filling. Near its faces they went on from a thinner slab's, which had started from that too. The free atoms were slightly shaken. Some or all of the outer Mo ions ended in another filling than the crystal's. The outer ions' other fillings weren't searched, and one may lie lower.", "Another cut of this face gives 1.23 J/m²."]}, "run_times": {"this_property": ["The learned potential PET-OMat, first guess at the structure, which DFT may not use (12 atoms): 10 s on 4 vCPUs (Intel Xeon).", "The learned potential PET-OMat, screening and relaxations of candidate slabs, 3 runs (at most 96 atoms): from 67 s (1 face) to 7.0 min (13 faces) on 16 vCPUs, summing to 10 min.", "r²SCAN+U relaxation in a fixed cell, 12 runs (spin-polarised): from 16 s (12 atoms, 96 k-points, 5 steps) to 4.2 min (108 atoms, 6 k-points, cell with vacuum, 9 steps) on 16 vCPUs (AMD EPYC), summing to 22 min.", "r²SCAN+U single point, 3 runs (12 atoms, spin-polarised): from 16 s (128 k-points) to 23 s (96 k-points) on 4 vCPUs (AMD EPYC), summing to 60 s.", "r²SCAN+U single point, 15 runs (spin-polarised, cell with vacuum): from 19 s (36 atoms, 9 k-points) to 8.2 min (108 atoms, 8 k-points) on 16 vCPUs (AMD EPYC), summing to 24 min.", "r²SCAN+U single point with band energies, 4 runs (spin-polarised, cell with vacuum): from 2.1 min (60 atoms, 16 k-points, bands at 38 k-points) to 3.7 min (108 atoms, 8 k-points, bands at 17 k-points) on 16 vCPUs (AMD EPYC), summing to 11 min.", "r²SCAN+U single point with band energies (12 atoms, 4×4×4 k-mesh, bands at 1 k-point, spin-polarised): 12 s on 4 vCPUs (AMD EPYC).", "HSE06 single point with band energies (12 atoms, 4×4×4 k-mesh, bands at 1 k-point, spin-polarised): 36 s on 16 vCPUs (Intel Xeon).", "PBEsol+U single point, 2 runs (12 atoms, 3×3×3 k-mesh, spin-polarised): 5 to 6 s each on 4 vCPUs.", "PBEsol+U search for the lowest filling of the orbitals (12 atoms, 3×3×3 k-mesh, spin-polarised, light settings): 9 s on 4 vCPUs (AMD EPYC 9R45).", "HSE06 single point with band energies (12 atoms, 4×4×4 k-mesh, bands at 2 k-points, spin-polarised): 71 s on 16 vCPUs (Intel Xeon 6975P-C).", "HSE06 single point, 3 runs (spin-polarised, cell with vacuum): from 15 min to 38 min (both of those: 36 atoms, 9 k-points) on 16 vCPUs (AMD EPYC), summing to 77 min.", "HSE06 single point, unfinished (72 atoms, 4 k-points, spin-polarised, cell with vacuum): 5.0 h on 16 vCPUs (AMD EPYC).", "Together these used 119 vCPU-hours.", "These runs were for 5 cuts of its faces together."]}}